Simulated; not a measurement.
{"material": "amorphous Sb₃₁As₁₆Te₅₃", "family": "selector and phase-change alloys", "design": {"base": "Te", "second": "As", "second_percent": 16, "third": "Sb", "third_percent": 31, "fourth": null, "fourth_percent": 0}, "nominal_atomic_percent": {"As": 16.0, "Sb": 31.0, "Te": 53.0}, "method": "A learned potential (a NEP) cooled 6 melts of about 100 atoms (starting temperature 1200 K) at 0.7 to 2.1 K/ps, under 0.3 GPa, and another, PET-MAD, annealed them. r²SCAN+rVV10 then relaxed each glass's atoms and volume at 0 K. The melts were cooled under a load, which was chosen to bring six trial glasses near their measured densities. So fast a quench leaves more disorder than a real glass has, and the composition may really crystallise or unmix. The cells were relaxed in r²SCAN+rVV10 at one k-point, without spin, first by VASP and then more tightly by our DFT code, which moved a cell's atoms by up to 0.88 Å. The density, the neighbours, the spectrum and HSE06's levels are our DFT code's, of the cells as it left them. The moduli, the formation energy and any dielectric constant are VASP's, of the cells as VASP had left them. A cell counts as relaxed if no force is over 0.15 eV/Å. A learned potential proposes how the ions follow a strain or a field, and directions in which it slides are pinned. That can leave one cell's modulus a fifth too high. The moduli are Voigt's averages, an upper bound. Neighbours are counted within 0.4 Å of the sum of their covalent radii but not across four-membered rings, and their means are over the atoms. The mean bond length averages each kind of bond's median. The formation energy is from the elements' crystals and molecules, whose runs had their own cutoff and k-meshes, with no correction. The electrons' responses are plain r²SCAN's. The spectrum is our DFT code's, of independent electrons on a 2×2×2 mesh, with the empty bands raised by HSE06's shift. Tauc's line is fitted where α is 100,000 to 400,000 per cm. The index is at 1550 nm, from that spectrum alone. The index leaves out the defects' absorption, below the Tauc gap or under 0.25 eV in r²SCAN. A nearly gapless cell's index can be a fifth from the others'. The gap between a cell's HSE06 levels is left out where its gap at Γ in r²SCAN+rVV10 is under 0.25 eV, as such a cell may have a lower state with spin. In plain r²SCAN the mean gap of the cells whose HSE06 gaps are given is 0.46 eV at Γ, but 0.24 eV on the spectrum's mesh, so a gap at Γ can overstate a cell's band gap.", "check_against_measurements": {"summary": "Against measurements on chalcogenide films and glasses, this method's mean error, and its root-mean-square error in a change, were: density 3% low and 4% (32 cases, and 1 with no value); Young's modulus 14% low and 20% (32 cases); index 7% high and 11% (18 cases); dielectric constant κ 4% high and 24% (8 cases, and 2 with no value); Tauc gap 22% low and 29% (27 cases). Over amorphous materials of all sorts, they were 1% high and 2% for 50 bond lengths, and 1% high and 13% for 53 coordination numbers. Between like materials the Tauc gap did no better than predicting no change. There were too few cases to judge dielectric constant κ. No formation energy or thermal conductivity was compared. The check didn't have our DFT code's relaxation, spectra and levels, so the errors with those are untested.", "properties": {"density": {"bar": "met", "least_change_taken_as_resolved": "10%"}, "Young's modulus": {"bar": "missed, with an error in a change of 20%, against a bar of 13% and 44% for predicting no change", "least_change_taken_as_resolved": "22%"}, "refractive index": {"bar": "missed, with an error in a change of 11%, against a bar of 3.5% and 22% for predicting no change", "least_change_taken_as_resolved": "13%"}, "mean bond length": {"bar": "missed, with an error in a change of 2.7% among films, against a bar of 2% and 22% for predicting no change", "least_change_taken_as_resolved": "4%"}, "mean coordination number": {"bar": "missed, with an error in a change of 13% (15% among films), against a bar of 10% and 69% for predicting no change", "least_change_taken_as_resolved": "17%"}}, "failed": {"Tauc gap, between like materials": "an error in a change of 29%, against a bar of 9% and 24% for predicting no change"}}, "density_g_per_cm3": {"mean": 5.789, "standard_error": 0.018, "cells": 6}, "youngs_modulus_gpa": null, "refractive_index": {"mean": 4.997, "standard_error": 0.066, "cells": 6}, "tauc_gap_ev": {"mean": 0.604, "standard_error": 0.031, "cells": 6}, "mean_coordination": {"mean": 2.667, "standard_error": 0.033, "cells": 6}, "mean_bond_length_angstrom": {"mean": 2.814, "standard_error": 0.006, "cells": 6}, "formation_energy_ev_per_atom": {"mean": 0.039, "standard_error": 0.002, "cells": 6}, "reuss_lower_bound_on_youngs_modulus_gpa": null, "neighbours": {"As": {"As": {"number": 0.979, "median_distance_angstrom": 2.486}, "Sb": {"number": 0.948, "median_distance_angstrom": 2.72}, "Te": {"number": 1.146, "median_distance_angstrom": 2.639}}, "Sb": {"As": {"number": 0.489, "median_distance_angstrom": 2.72}, "Sb": {"number": 0.118, "median_distance_angstrom": 2.929}, "Te": {"number": 2.71, "median_distance_angstrom": 2.893}}, "Te": {"As": {"number": 0.346, "median_distance_angstrom": 2.639}, "Sb": {"number": 1.585, "median_distance_angstrom": 2.893}, "Te": {"number": 0.233, "median_distance_angstrom": 2.867}}}, "spectrum": {"note": "Near and below the gap it includes the defect states that so fast a quench leaves. There one cell's transition can dominate, and so coarse a mesh can exaggerate it.", "photon_energy_ev": [0.1, 0.6, 1.1, 1.6, 2.1, 2.6, 3.1, 3.6], "epsilon_2": [0.0, 7.534, 9.587, 17.464, 22.441, 22.598, 19.296, 15.427]}, "each_cells_hse06_gap_between_levels_at_gamma_ev": [0.592, null, 0.844, null, null, 0.492], "hse06_shift_of_the_spectrum_ev": 0.242, "each_cells_refractive_index": [5.063, 4.987, 4.794, 4.943, 5.263, 4.942], "notes_on_the_results": {"why_null": "Values of youngs_modulus_gpa and reuss_lower_bound_on_youngs_modulus_gpa that aren't known to be sound are left out.", "remarks": ["4 of the 6 melts showed Bragg peaks at first, and ended amorphous only when cooled again, faster.", "Cell 1 gave no response to a field. The electrons didn't reach self-consistency.", "Cell 2 gave no response to a field. As VASP had left it, its gap in r²SCAN is under 0.25 eV, which is too narrow for a finite field.", "Cell 3 gave no response to a field. As VASP had left it, its Born charges missed their sum rule by over 0.1 e an atom, as a stalled run's can, and it is left out.", "Cell 3 gave no elastic constants. They came out unstable, which this method's noise can cause.", "Cell 4 gave no response to a field. As VASP had left it, its gap in r²SCAN is under 0.25 eV, which is too narrow for a finite field.", "Cell 5 gave no elastic constants. They came out unstable, which this method's noise can cause.", "HSE06's highest filled and lowest empty levels at Γ may be a defect's.", "HSE06's shift is how much further apart it puts the six levels on each side of the gap, on average, than r²SCAN does.", "Tauc's line is fitted to the cells' mean r²SCAN spectrum of independent electrons, raised by HSE06's shift, where α is 100,000 to 400,000 cm⁻¹.", "The cells that have a spectrum have a mean density of 5.789 g/cm³.", "These cells' mean spectrum absorbs at the index's wavelength (α is about 50,000 cm⁻¹), so that figure is the real part."]}, "run_times": ["melt and quench on a learned NEP in LAMMPS, and an anneal on PET-MAD-S 1.6, 6 runs (98 to 102 atoms): 1,042 to 1,368 s each on 4 vCPUs (AMD EPYC).", "r²SCAN+rVV10 relaxation in our DFT code, 6 runs (98 to 102 atoms): 70 to 134 s each on 8 vCPUs (AMD EPYC).", "r²SCAN optical spectrum and HSE06 levels in our DFT code, 6 runs (98 to 102 atoms): 130 to 245 s each on 16 vCPUs (AMD EPYC, Intel Xeon)."]}